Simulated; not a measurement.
{"fragment": "F2", "formula": "F2", "face": "Pt(111)", "about": "Part of a network of reactions for the thermal atomic layer deposition of Pt on itself. The slab was cut from the crystal at rev-vdW-DF2's lattice (a = 3.954 Å), and is 6.8 Å thick, with its lowest 50% of atoms held. In rev-vdW-DF2's tests of this slab with Cl, CO and an adatom, a finer k-mesh than the energies' moved an energy of adsorption by up to 0.02 eV (1.5%), a wider cell (where the site was the same) by 0.03 eV (1.7%), and more held layers by 0.04 eV (2.7%), where the percentages are of those energies' mean size.", "method": "Plane-wave PAW DFT. rev-vdW-DF2 made the structures and vibrations, from starts that learned potentials proposed, and r²SCAN+rVV10, optB88-vdW and RPBE are single points on those structures. optB88-vdW is close kin to rev-vdW-DF2, so their agreement shows little, and RPBE has no dispersion, so it binds large fragments too weakly. A star marks what is adsorbed. Each fragment is alone in its cell on a clean face, where a film that grows is crowded and rough. Energies are electronic, with no zero-point energy unless they say so. The slab is Pt76, with its lowest 38 atoms held, in a cell of 1.29 nm² by 25 Å, with a dipole correction. Its k-mesh is 2×2 shifted for structures and 3×3 shifted for energies, which are extrapolated from a Gaussian smearing of 0.2 eV. Each energy had a search for lower electronic states. rev-vdW-DF2's also tested for a magnet, and the other methods have spin only where it found one. Free molecules and solids were relaxed in rev-vdW-DF2 too, in cells and meshes of their own, and each method has one cutoff for them and the slab. Atoms count as bonded within 1.22 times the sum of their covalent radii plus 0.1 Å, and hollows of different stacking aren't told apart. Wavenumbers are with the slab held still, so by the reduced mass the stretch of a bond to one of its atoms is too low, by up to about half where that atom is much the lighter.", "search": "The learned potential PET-MAD relaxed 40 starts, which were made by docking it at random sites. Another learned potential relaxed 48 more starts. DFT relaxed 4 of the proposed structures.", "known_errors": ["Against 9 binding energies of H, O and small molecules on Ru, Rh and Ir, derived from measurements, the mean absolute error was 0.33 eV (29% of the mean size) in rev-vdW-DF2, 0.49 (43%) in r²SCAN+rVV10, 0.33 (29%) in optB88-vdW and 0.29 (25%) in RPBE. In rev-vdW-DF2, all of them were too strong. RPBE's error is mostly that of NH₃ and two alkanes, which it binds too weakly or not at all. In rev-vdW-DF2, 7 differences between them of over 0.2 eV (0.61 on average) were 25% off, and 100% had the right sign. So rev-vdW-DF2 missed our pass mark (0.2 eV and 25%, with differences under 50% off and 85% right in sign). Trends between faces are barely tested. No measured case had a halogen, a precursor or a large ligand, or was on Mo or a compound.", "A random 75 early fragments were searched again, about three times as hard and from another seed. In rev-vdW-DF2 that found a state over 0.1 eV lower (3% of a mean formation energy) in 6 of them, by at most 0.8 eV. The larger ones among them had had about 50 to 65 starts on PET-MAD, where later ones have 112."], "first_starts_that_became_something_else_on_PET-MAD": {"2 F*": 40}, "outcome": "No minimum was found in which it stays whole. In rev-vdW-DF2 the lowest of its starts relaxed to 2 F*.", "run_times": ["a search for a fragment's poses with the learned potential PET-MAD (78 atoms): 239 s on 16 vCPUs (Intel Xeon).", "relaxations with a learned potential, and not DFT (78 atoms): 4 s on one shared H100.", "rev-vdW-DF2 relaxation of a slab, 5 runs (76 to 78 atoms): 85 to 455 s each on 16 vCPUs (AMD EPYC, Intel Xeon).", "rev-vdW-DF2 single point on a slab, with a search for lower electronic states, 2 runs (76 atoms): 26 to 482 s each on 16 vCPUs (AMD EPYC).", "r²SCAN+rVV10 single point on a slab, with a search for lower electronic states (76 atoms): 201 s on 16 vCPUs (AMD EPYC).", "optB88-vdW single point on a slab, with a search for lower electronic states (76 atoms): 106 s on 16 vCPUs (AMD EPYC).", "RPBE single point on a slab, with a search for lower electronic states (76 atoms): 88 s on 16 vCPUs (Intel Xeon)."]}